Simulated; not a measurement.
{"formula": "Zr3TaSi2", "space_group": "Fmm2", "property": "optical response and colour of a metal", "method": {"name": "r²SCAN", "program": "dft", "known_error": "In our tests on 21 metals, its reflectance near 633 nm missed the measured one by 4 percentage points in the median, but by 19 to 28 in copper, TiN and AuAl₂, and in an earlier test by 38 in VN."}, "notes": ["The spectrum is that of independent particles, without local fields or spin–orbit coupling. The free electrons' damping isn't calculated, but taken as 0.1 eV. The transitions between bands are smeared by 0.1 eV, and their lifetimes, which would smooth peaks and dips, are left out.", "A reflectance is a flat surface's at normal incidence, and the colour is that of its mirror reflection in daylight. They and ε are means over polarisations. The film is free-standing and has that mean ε, and the sunlight is AM1.5G. The sphere is far smaller than the wavelength, and a value for a range is a mean over photon energy. The dip is the lowest clear local minimum from 390 to 750 nm, and its place is only rough.", "The lowest plasmon is taken as the first energy at which ε₁ rises through zero with an ε₂ under 2, or under 5 if that zero is sharp. The strongest peak of energy loss can lie far higher. Over 8 eV ε₁ often grazes zero, so the plasmon can be many eV wide, and another zero could have counted. Its energy hasn't been tested against measurement."], "values": {"unscreened_plasma_energy_of_free_electrons_eV": 3.15, "least_unscreened_plasma_energy_over_polarisations_eV": 2.03, "polarisation_of_plasmon_and_onset": "along a", "lowest_plasmon_eV": 18.31, "interband_onset_eV": null, "reflectance_percent": {"450 nm": 50, "550 nm": 51, "633 nm": 55, "650 nm": 56}, "permittivity_at_633_nm": {"ε1": 1.8, "ε2": 23}, "dip_in_reflectance": {"wavelength_nm": 470, "reflectance_percent": 48}, "interband_ε2": {"0.5 eV": 53, "0.75 eV": 42, "1 eV": 34, "1.25 eV": 30, "1.5 eV": 28, "2 eV": 22, "3 eV": 17, "5 eV": 8.7}, "colour_CIELAB": {"L*": 77, "a*": 3, "b*": 2, "C*": 4}, "sunlight_absorbed_by_an_opaque_piece_percent": 44, "daylight_through_a_10_nm_film_percent": 23, "width_of_hyperbolic_range_eV": 0.0, "absorption_of_a_small_sphere_in_water_um2_per_um3": {"400 to 700 nm": 13, "700 to 1350 nm": 4.3}, "mean_interband_ε2_from_800_to_2500_nm": 36}, "structure": {"cell": {"a": 5.24, "b": 9.051, "c": 9.288}, "sites": [["Zr", "4a", 0, 0, 0], ["Zr", "8c", 0, 0.1582, 0.3432], ["Ta", "4a", 0, 0, 0.6843], ["Si", "8b", 0.25, 0.25, 0.0957]], "relaxed_in": "r²SCAN", "starting_structure": "a calculated one from the Open Quantum Materials Database"}, "ground_state": {"method": "r²SCAN", "program": "dft", "energy_above_hull_meV_per_atom": 44, "magnetic_order": "none"}, "notes_on_the_results": {"notes": ["The free electrons' plasma energy is 3.15 eV (4.6 along a, 2.0 along b and 2.2 along c). The plasmon is given for light polarised along a, where the crystal conducts best. That polarisation's ε₁ first rises through zero at 2.28 eV, but with an ε₂ of 13 that is too damped to count as a plasmon. The lowest zero that is sharp, or has little loss, is the plasmon at 18.31 eV.", "Up to 8 eV, the mean ε₂ of the transitions between bands has a local peak of 12 at 6.4 eV. For light polarised along a, the ε₂ of the transitions between bands is already over 1 at 0.3 eV, the lowest energy that is looked at, so no onset is given. A clear window, in which it stays under 1 just above the plasmon, is looked for only where the plasmon lies under 5 eV.", "At 633 nm, by axis, ε is −3.1 + 16i along a, 4.8 + 28i along b and 3.7 + 25i along c.", "The absorption of a small sphere of it in water has no strong, clear peak between 0.5 and 5 eV, but rises to 47 μm² per μm³ by 5 eV. The sphere's plasmon needs ε₁ near −3.5 and a small ε₂.", "From 0.3 eV, the lowest energy that is looked at, to 2.28 eV, ε₁ is negative for one polarisation and positive for another, and that is the widest of several such stretches. But to count as hyperbolic it has to be larger in size than ε₂ in both, and no such range is 0.05 eV wide. Within that stretch it comes nearest at 1.50 eV, where ε is −11 + 25i along a, 14 + 32i along b and 8.9 + 27i along c."]}, "run_times": {"this_property": ["r²SCAN single point with independent-particle optics (6 atoms, 576 k-points, 288-point k-mesh for the optics, 83 bands, k·p interpolation between the k-points): 63 s on 4 vCPUs (AMD EPYC)."]}}